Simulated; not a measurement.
{"formula": "Sm3DyO6", "space_group": "R-3", "property": "effective masses", "method": {"name": "r²SCAN without spin–orbit coupling or phonons, as the bare bands' conductivity masses, averaged over each edge's carriers at 300 K", "program": "Our DFT code and BoltzTraP2 26.3.1"}, "notes": ["A carrier's mass is the harmonic mean over directions.", "The distance to the next band is the least at one k-point, among the states within 0.1 eV of the edge.", "Real 4f levels, which are left out, can lie within the gap, and then take the place of a band edge.", "The remaining notes are on the crystal's structure and ground state.", "Sm and Dy are calculated as trivalent, with their 4f electrons held in the core, so those moments and levels are left out. Their PAW files are pslibrary's, regenerated with an added f projector that was set by agreement with VASP.", "Sm's empty 4f level may really lie below the conduction band, and narrow the gap.", "The gap in r²SCAN is usually too narrow, unless a real 4f level lies inside it."], "caution": "Some of these results are doubtful; see the notes after them.", "values": {"electron_mass_mₑ": 0.47, "electron_masses_by_direction_mₑ": {"in the ab plane": 0.5, "along c": 0.43}, "electron_density_of_states_mass_mₑ": 0.47, "effective_density_of_conduction_states_at_300_K_per_cm3": 8e+18, "conduction_bottom_at": "Γ", "distance_to_the_next_conduction_band_eV": 0.55, "hole_mass_mₑ": 6.0, "hole_masses_by_direction_mₑ": {"in the ab plane": 4.5, "along c": 17}, "hole_density_of_states_mass_mₑ": 12, "effective_density_of_valence_states_at_300_K_per_cm3": 1.1e+21, "valence_top_at": "Γ", "distance_to_the_next_valence_band_eV": 0.0}, "structure": {"cell": {"a": 9.821, "c": 11.481}, "sites": [["Sm", "18f", 0.0388, 0.2659, 0.2092], ["Dy", "3a", 0, 0, 0], ["Dy", "3b", 0, 0, 0.5], ["O", "18f", 0.0279, 0.1862, 0.8732], ["O", "18f", 0.0271, 0.2157, 0.4043]], "relaxed_in": "r²SCAN", "starting_structure": "a calculated one from the Alexandria database"}, "ground_state": {"method": "r²SCAN", "program": "our DFT code", "energy_above_hull_meV_per_atom": 6, "magnetic_order_without_4f_moments": "none"}, "notes_on_the_results": {"notes": ["Two bands meet at the valence top, to within 5 meV."], "on_the_method": {"known_error": "We have no test on bands as narrow as its holes', whose masses depend strongly on the functional, and whose real carriers often hop as small polarons."}}, "run_times": {"this_property": ["Our DFT code, r²SCAN single point with band energies, 5 runs (20 atoms, 32 k-points): from 7 s (bands at 35 k-points) to 30 s (bands at 320 k-points) on 16 vCPUs, summing to 88 s.", "Our DFT code, r²SCAN single point with band energies (20 atoms, 32 k-points, bands at 1 k-point): 13 s on 4 vCPUs (Intel Xeon).", "BoltzTraP2, band interpolation and Boltzmann transport (20 atoms, 9 bands, 534 irreducible k-points): 5 s on 4 vCPUs (Intel Xeon).", "Together these used 25 vCPU-minutes."]}}